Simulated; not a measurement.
{"formula": "In6Se7", "space_group": "P2_1/m", "property": "point defect", "of": {"defect": "N on Se's site", "site": ["Se", "2e", 0.1637, 0.25, 0.4938]}, "method": {"name": "r²SCAN+rVV10 supercell at one k-point, searched from several starting structures in PBEsol, corrected for its size, and set against HSE06's band edges", "program": "VASP 6.6.1, with our DFT code for the band edges and the permittivity, and pydefect 0.10.1 for the correction", "known_error": "Twenty-four acceptors' levels were 0.26 eV from measured ones on average, and mostly too deep; formation energies were 0.5 eV off for Schottky and Frenkel pairs, nearly all in halides, and a like calculation of neutral oxygen vacancies was 0.8 eV off; those tests had no host whose gap r²SCAN closes."}, "notes": ["N₂ is taken as no richer than at 1000 K and 1 bar, and all else is at 0 K."], "caution": "Some of these results are doubtful; see the notes after them.", "values": {"host_band_gap_eV": 0.31, "stable_charges": [0, -1], "transition_levels": [{"charges": "0/-1", "above_valence_band_eV": 0.0, "below_conduction_band_eV": 0.3, "kind": "shallow acceptor"}], "formation_energy_with_fermi_level_at_valence_band_top_eV": {"+1": 2.82, "0": 2.76, "-1": 2.77}, "formation_energy_with_fermi_level_in_mid_gap_eV": 2.61, "growth_for_these_energies": {"favours_the_defect": "most", "chemical_potentials_from_elements_at_0_K_eV": {"N": -1.03, "Se": -0.75}, "in_equilibrium_with": ["the phases into which the crystal would decompose, in its place", "N₂ gas at 1000 K and 1 bar", "solid InSe from the Materials Project"]}}, "structure": {"cell": {"a": 9.465, "b": 4.065, "c": 17.705, "beta": 100.79}, "sites": [["In", "2e", 0.0172, 0.25, 0.1048], ["In", "2e", 0.0679, 0.25, 0.6253], ["In", "2e", 0.328, 0.25, 0.967], ["In", "2e", 0.4709, 0.25, 0.7725], ["In", "2e", 0.6471, 0.25, 0.4529], ["In", "2e", 0.8187, 0.25, 0.6873], ["Se", "2e", 0.1218, 0.25, 0.8412], ["Se", "2e", 0.1637, 0.25, 0.4938], ["Se", "2e", 0.2429, 0.25, 0.2262], ["Se", "2e", 0.5307, 0.25, 0.0933], ["Se", "2e", 0.5559, 0.25, 0.5926], ["Se", "2e", 0.7539, 0.25, 0.3192], ["Se", "2e", 0.8303, 0.25, 0.9674]], "relaxed_in": "r²SCAN+rVV10", "starting_structure": "a calculated one from the Materials Project"}, "ground_state": {"method": "r²SCAN+rVV10", "program": "our DFT code", "energy_above_hull_meV_per_atom": 16, "magnetic_order": "none"}, "notes_on_the_results": {"notes": ["Charges from +1 to −1 were calculated, in a supercell of 78 atoms whose images lie 9.5 Å apart. There, at one mean-value k-point, away from Γ, VASP relaxed nine defect structures with PBEsol, and then, with r²SCAN+rVV10, the best at each charge that the defect held. A relaxation stops, often at its first step in the second functional, once it is predicted to gain under 4 meV more in the first or 8 meV in the second, and that gain is counted. One that runs out of steps may have up to 50 meV left. The size correction (after Kumagai and Oba) uses a static permittivity of 24 to 55 by axis, from our DFT code's perturbation theory with r²SCAN. That functional gives this crystal a direct gap of only 0.06 eV, so the permittivity is a rough one, from a coarse k-mesh that avoids the points of high symmetry. Of three sites it is on the one that is lowest at a charge of −1, by 0.02 and 0.24 eV in PBEsol. Its other charges were started only there, and on another site its levels may differ. Of the seven sites that Se has, only three were calculated.", "Aligned by the mean electrostatic potential, HSE06's valence-band top lies 0.14 eV below r²SCAN+rVV10's, and its conduction-band bottom 0.14 eV above r²SCAN+rVV10's, whose gap is 0.03 eV with the supercell's settings. Since its bands meet or nearly do, r²SCAN+rVV10's edges needn't be the same states as HSE06's, so whatever rests on them is rough. Unless it is said below, a deep level stays put while those edges move, so its depth changes by that edge's shift.", "The level (0/−1) is shallow: no deeper state of its hole was found by a search that began in PBEsol, and a hydrogen-like model with a calculated band mass of 0.32 free-electron masses binds it by under 0.01 eV. No positive state was found to be stable in the gap (though the crossing (+1/−1) lies only 0.03 eV inside the valence band).", "At a charge of −1, it has 4 In at 2.19 to 2.26 Å, where Se had 3 In at 2.65 to 2.76 Å, and lies 0.4 Å off the site, and one In atom has moved 1.3 Å towards the defect's site.", "At a charge of +1 it or the atoms near it can rearrange, but the best such structure that was found misses being stable by 0.05 eV where it comes nearest: it has 4 In at 2.19 to 2.27 Å, where Se had 3 In at 2.65 to 2.76 Å, and lies 0.4 Å off the site, and 2 In atoms have moved 1.2 to 1.3 Å off their sites.", "These energies put the crystal 16 meV per atom above its competing phases of other formulas, which is within the functional's error, so it is taken as level with them, which narrows the chemical potentials' range or fixes them.", "With so narrow a gap in r²SCAN the bands are far from parabolic, so the band mass is rough, and so is a shallow level's depth. Only the nearest neighbours are listed, so longer bonds may be left out.", "The remaining notes are on the crystal's structure and ground state.", "The ground state's bands, in r²SCAN+rVV10, touch or overlap only slightly, and that functional can close a real gap."]}, "run_times": {"this_property": ["Our DFT code, r²SCAN single point (26 atoms, 16 k-points): 12 s on 4 vCPUs (AMD EPYC 9R05).", "Our DFT code, r²SCAN single point (26 atoms, 60 k-points): 17 s on 16 vCPUs (AMD EPYC).", "Our DFT code, r²SCAN single point with band energies, 4 runs (26 atoms): from 14 s (36 k-points, bands at 22 k-points) to 46 s (36 k-points, bands at 113 k-points) on 16 vCPUs (AMD EPYC), summing to 98 s.", "Our DFT code, HSE06 single point with band energies, 2 runs (26 atoms, 18 k-points): 5.1 min (bands at 5 k-points) and 6.7 min (bands at 2 k-points) on 32 vCPUs (AMD EPYC).", "Our DFT code, r²SCAN DFPT permittivity and Born charges with their ground state (26 atoms, 18 k-points): 13 min on 16 vCPUs (AMD EPYC).", "Our DFT code, r²SCAN DFPT Γ-point phonons with their ground state (26 atoms, 18 k-points): 97 min on 16 vCPUs (AMD EPYC).", "pydefect, finite-size charge corrections, 8 runs: 2 to 3 s each on 4 vCPUs (AMD EPYC), summing to 22 s.", "Its runs, timed or not, include those on the perfect crystal, and any on an element, but not those behind its hull of competing phases."]}}